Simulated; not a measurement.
{"formula": "Mn2HfF8", "space_group": "C2/m", "property": "Bader charges", "method": {"name": "r²SCAN+U (U = 1.7 eV on Mn), with Bader's analysis of the density", "program": "our DFT code", "known_error": "In our tests on over 100 crystals, our DFT code's and VASP's mean charges of an element differed by 0.01 e in the median, and by about 0.3 e at most, in perchlorates, where our DFT code's match a calculation with all the electrons."}, "notes": ["Sites are numbered by element in the order of the structure's list, and are given only where an element's atoms differ by 0.05 e or more.", "A Bader charge is not an oxidation state: in a salt it's usually smaller, and in an alloy it also counts how the atoms share the space.", "Our own script averages the atoms' charges, and gives any maximum of the density on a bond between two like atoms of a non-metal or metalloid to those atoms.", "The values leave out spin–orbit coupling.", "The remaining notes are on the crystal's structure and ground state.", "In our tests on five chlorides and bromides, the gap in r²SCAN with a U was up to 1.5 eV too narrow. We have tested no fluoride, whose gap may be several eV too narrow.", "r²SCAN+U can choose the wrong magnetic order, or give one to a crystal that really has none."], "values": {"mean_charges_e": {"Mn": 1.68, "Hf": 2.93, "F": -0.79}, "charges_of_unlike_sites_e": {"F1": -0.77, "F2": -0.83, "F3": -0.78}, "mean_basin_volumes_Å3": {"Mn": 10.3, "Hf": 9.7, "F": 14.2}}, "structure": {"cell": {"a": 9.346, "b": 7.128, "c": 4.425, "beta": 102}, "sites": [["Mn", "4i", 0.3639, 0, 0.6828], ["Hf", "2a", 0, 0, 0], ["F", "4i", 0.1466, 0, 0.7327], ["F", "4i", 0.406, 0, 0.2218], ["F", "8j", 0.1205, 0.2043, 0.2432]], "relaxed_in": "r²SCAN+U (U = 1.7 eV on Mn)", "starting_structure": "a calculated one from the Alexandria database"}, "ground_state": {"method": "r²SCAN+U", "program": "our DFT code", "energy_above_hull_meV_per_atom": 45, "magnetic_order": "antiferromagnetic"}, "run_times": {"this_property": ["Our DFT code, r²SCAN+U single point with Bader charges (22 atoms, 144 k-points, spin-polarised): 35 s on 16 vCPUs (AMD EPYC)."]}}